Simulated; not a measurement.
{"formula": "Sr2MgRuO6", "space_group": "R-3", "property": "magnetocrystalline anisotropy and orbital moments", "method": {"name": "r²SCAN with spin–orbit coupling, by second variation with a local stand-in for r²SCAN's exchange–correlation kernel in the spins' response", "program": "dft", "known_error": "On 20 ferromagnetic metals in our tests, given their measured structures and orders, it had the measured easy direction for 15 and the anisotropy constant within a factor of two for 10, but another order can reverse its sign."}, "notes": ["These values belong to the calculated collinear order, which may well not be the real one, and another order would have others.", "The finest k-mesh has 2,744 points, with 77 empty bands and a smearing of 0.1 eV.", "The remaining notes are on the crystal's structure and ground state.", "Without a U, r²SCAN can turn an insulating oxide or halide with moments into a metal.", "r²SCAN can give a metal moments that are too large, or that the real one lacks, and can choose the wrong order."], "caution": "The crystal's structure or ground state is in some doubt; see the notes after the results.", "values": {"anisotropy_constant_MJ_per_m3": null}, "structure": {"cell": {"a": 5.565, "c": 13.545}, "sites": [["Sr", "6c", 0, 0, 0.25], ["Mg", "3a", 0, 0, 0], ["Ru", "3b", 0, 0, 0.5], ["O", "18f", 0.0113, 0.474, 0.2476]], "relaxed_in": "r²SCAN", "starting_structure": "a calculated one from the Alexandria database"}, "ground_state": {"method": "r²SCAN", "program": "dft", "energy_above_hull_meV_per_atom": 0, "magnetic_order": "ferromagnetic"}, "notes_on_the_results": {"notes": ["None of the figures below is given as a value, since it is an oxide or a halide that comes out as a metal, which is often false and then spoils the anisotropy.", "Spin–orbit coupling is added to the collinear state by second variation. In r²SCAN the spin moments within atomic spheres are Ru 1.07, O 0.07 μB. The net spin moment gives μ₀M = 0.19 T.", "The easy axis comes out as c. Spins at right angles to it, along a, cost 0.052 meV per magnetic atom more, so K = 0.069 MJ/m³, to within about 0.009 from the k-points and their smearing.", "Orbital moments within atomic spheres, in second variation, with the spins along c and then along a, and positive where parallel to the atom's spin: Ru −0.055 and −0.055 μB.", "The remaining notes are on the crystal's structure and ground state.", "The Ru ions lie on a symmetry axis and, by a rough count from the net moment, may have their d level partly filled. Uniform strains that split it led to no clearly lower state, but no run started from a Jahn–Teller distortion that alternates from ion to ion. So r²SCAN could have missed a gap that needs such a distortion, or an order of the orbitals or charges.", "The ground state leaves out spin–orbit coupling, which is strong on Ru, and can change or remove the moments, and with them the order and any gap."]}, "run_times": {"this_property": ["r²SCAN single point with force-theorem magnetic anisotropy, 2 runs (10 atoms, 7×7×7 k-mesh, spin-polarised): 23 s and 64 s (14×14×14 k-mesh for the non-self-consistent bands) on 16 vCPUs (AMD EPYC).", "pymatgen, Ewald sums of magnetic dipoles: 1 s on 4 vCPUs (AMD EPYC).", "Together these used 23 vCPU-minutes."]}}